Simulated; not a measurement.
{"formula": "CaCo3Si4O12", "space_group": "P1", "property": "magnetic ground state among collinear orders", "method": {"name": "r²SCAN+U (U = 2.3 eV on Co)", "program": "dft", "known_error": "On oxides and halides with a U in our tests, it told rightly whether a magnet has a net moment or is an antiferromagnet in 158 of 184, missed measured ordered moments by 0.3 μB on average, and gave an order to 10 of 11 that really have none. Its competing phases and elements may have used any of our builds. Put on one zero, their energies agreed within 0.13 meV per atom in nine of ten, but about one magnetic run in fifty ended in another state."}, "notes": ["The moments are spins alone, and a site's is that within a sphere whose radius is about 0.4 of its atom's shortest bond.", "A label such as Co1 counts that element's sites, in the structure's order.", "In our tests on oxides, the gap in r²SCAN with a U missed measured ones by 0.5 eV on average, and was about as often too wide as too narrow.", "With a U, an order of the d orbitals can distort a crystal far more than it really does."], "caution": "Some of these results are doubtful; see the notes after them.", "values": {"magnetic_order": "antiferromagnetic", "kind_of_order_is_decided_in_this_method": true, "net_moment_μB_per_formula_unit": 0.0, "site_moments_μB": {"Co1": [2.63, -2.63], "Co2": [2.62, -2.62], "Co3": [2.56, -2.56], "O8": [0.09, -0.09], "O5": [0.08, -0.08], "O2": [0.05, -0.05], "O11": [0.05, -0.05], "O1": [0.05, -0.05], "O12": [0.05, -0.05]}, "list_of_orders": [{"order": "the ground state's order (spins opposed in none of the Co1–Co3 pairs at 3.02 Å, all of the Co2–Co3 pairs at 5.04 Å and all at 5.07 Å)", "energy_meV_per_magnetic_atom": -1.5}, {"order": "spins opposed in none of the Co1–Co3 pairs at 3.02 Å, none of the Co2–Co3 pairs at 5.04 Å and all at 5.07 Å", "energy_meV_per_magnetic_atom": -0.8}, {"order": "spins opposed in none of the Co1–Co3 pairs at 3.02 Å, all of the Co2–Co3 pairs at 5.04 Å and none at 5.07 Å", "energy_meV_per_magnetic_atom": -0.7}, {"order": "parallel spins", "energy_meV_per_magnetic_atom": 0}, {"order": "spins opposed in all of the Co1–Co3 pairs at 3.02 Å, none of the Co2–Co3 pairs at 5.04 Å and none at 5.07 Å", "energy_meV_per_magnetic_atom": 3.0}]}, "structure": {"cell": {"a": 5.25, "b": 6.622, "c": 6.626, "alpha": 84.98, "beta": 77.43, "gamma": 77.66}, "sites": [["Ca", "1a", 0, 0, 0], ["Co", "1a", 0.0003, 0.3896, 0.613], ["Co", "1a", 0.5005, 0.1999, 0.8007], ["Co", "1a", 0.5005, 0.5564, 0.4469], ["Si", "1a", 0.4908, 0.1022, 0.3194], ["Si", "1a", 0.5091, 0.6815, 0.8997], ["Si", "1a", 0.9992, 0.9152, 0.4958], ["Si", "1a", 0.9997, 0.5038, 0.0862], ["O", "1a", 0.098, 0.3284, 0.9168], ["O", "1a", 0.1155, 0.6793, 0.5638], ["O", "1a", 0.2419, 0.6339, 0.0719], ["O", "1a", 0.2473, 0.9815, 0.3193], ["O", "1a", 0.3978, 0.2694, 0.4991], ["O", "1a", 0.4207, 0.9098, 0.8092], ["O", "1a", 0.5802, 0.1924, 0.0907], ["O", "1a", 0.6023, 0.5031, 0.7309], ["O", "1a", 0.753, 0.6807, 0.0194], ["O", "1a", 0.7572, 0.9293, 0.3664], ["O", "1a", 0.8823, 0.4352, 0.3214], ["O", "1a", 0.9028, 0.0836, 0.6718]], "relaxed_in": "r²SCAN+U (U = 2.3 eV on Co)", "starting_structure": "a calculated one from the Materials Project"}, "ground_state": {"method": "r²SCAN+U", "program": "dft", "energy_above_hull_meV_per_atom": 14}, "notes_on_the_results": {"notes": ["By their coarse meshes of k-points, the list's energies can be several meV off.", "The crystal's structure is within 0.1 Å of space group C2.", "The crystal's relaxation began in space group C2 with 20 atoms in the primitive cell, and didn't keep that symmetry.", "Spins are parallel out to 3.18 Å, and opposed in all of the Co2–Co3 pairs at 5.04 Å and in all at 5.07 Å. The spins form alternating (011) layers, 4.7 Å apart.", "This is the lowest state found from 33 collinear starts. The list's distances and energies, per Co, are from rougher runs with fewer k-points, on the structure relaxed from parallel spins. With the full k-points, and relaxed only where that promised a gain, this state lies 1.5 meV per Co below parallel spins. Relaxing this order promised next to no gain, so its structure is the one to which the parallel start relaxed. The list leaves out further states, from +1.2 up.", "The electrons with a U may settle in several states, and this is the lowest that a search found in this cell. The orbitals with a U have less symmetry than the starting structure, and the atoms were free to follow."]}}